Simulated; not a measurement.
{"formula": "YAu2Ga", "space_group": "P6_3/mmc", "property": "surface energy and work function", "of": {"face": "(1 0 -1 0)", "termination": "half a plane of Ga, with YAu2 at 1.31 Å beneath it as cut"}, "method": {"name": "r²SCAN on a slab", "program": "dft", "known_error": "In our r²SCAN tests, work functions were 0.2 eV too low on average and up to 0.7 (37 faces of 16 crystals), and five elements' mean surface energies within 21% of measurement; compounds' are untested."}, "notes": ["The surface stress is rough: in our test on one face of a metal, it went from 0.8 to 1.9 N/m with the mesh and the thickness.", "The cut leaves half of one plane on each side, and a face that ends in a whole plane can have very different values.", "The cut breaks 14.6 Au–Ga (2.73 Å), 14.6 Y–Ga (3.46 Å), 9.7 Y–Au (3.00 Å) and 4.9 Au–Au (3.06 Å) bonds per nm², for the two new faces together.", "The slab is bare and stoichiometric. A learned potential (PET-OMat) chose its cut and starting positions, from which r²SCAN relaxed it, with its middle held. A reconstruction may have been missed, and no other thickness was tried.", "The values leave out spin–orbit coupling."], "structure": {"cell": {"a": 4.533, "c": 9.064}, "sites": [["Y", "2c", "1/3", "2/3", 0.25], ["Au", "4f", "1/3", "2/3", 0.5875], ["Ga", "2a", 0, 0, 0]], "relaxed_in": "r²SCAN", "starting_structure": "a calculated one from the Alexandria database", "slab": {"atoms": 48, "thickness_A": 11.8, "surface_cell": {"a": 9.07, "b": 9.06, "gamma": 90.0}}}, "values": {"surface_energy_J_per_m2": 1.23, "work_function_eV": 4.05, "tensile_surface_stress_averaged_over_directions_N_per_m": 0.8, "outer_atoms_move_out_from_slab_middle_A": {"Ga": 0.11}}, "ground_state": {"method": "r²SCAN", "program": "dft", "energy_above_hull_meV_per_atom": 17, "magnetic_order": "none"}, "notes_on_the_results": {"notes": ["Relaxing forms new Ga–Ga bonds of 2.89 Å.", "Another cut of this face gives 1.19 J/m², as the mean of its two sides."]}, "run_times": {"this_property": ["The learned potential PET-OMat, first guess at the structure, which DFT may not use (8 atoms): 7 s on 4 vCPUs (AMD EPYC).", "The learned potential PET-OMat, screening and relaxations of candidate slabs, 4 runs (at most 112 atoms): from 41 s (1 face) to 6.5 min (13 faces) on 16 vCPUs (AMD EPYC), summing to 10 min.", "r²SCAN relaxation in a fixed cell, 7 runs (cell with vacuum): from 16 s (16 atoms, 64 k-points, 4 steps) to 1.9 min (64 atoms, 16 k-points, 7 steps) on 16 vCPUs, summing to 6.5 min.", "r²SCAN single point, 10 runs: from 10 s (16 atoms, 144 k-points, cell with vacuum) to 2.4 min (48 atoms, 36 k-points, cell with vacuum) on 16 vCPUs, summing to 9.9 min.", "r²SCAN single point, 3 runs (8 atoms): from 28 s (1,152 k-points) to 2.2 min (1,320 k-points) on 4 vCPUs (Intel Xeon), summing to 4.0 min.", "Together these used 7.3 vCPU-hours.", "These runs were for 7 cuts of its faces together."]}}